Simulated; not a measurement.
{"formula": "Tm2S3", "space_group": "Pnma", "property": "refractive index and optical absorption", "method": {"name": "r²SCAN by independent particles, moved to HSE06's gap, without excitons, local fields, phonons or spin–orbit coupling", "program": "our DFT code", "known_error": "We have no test with 4f electrons held in the core, and in our tests on 54 other crystals with direct gaps over 1.2 eV, it missed the refractive index measured below the gap by 3% on average."}, "notes": ["The 4f electrons of Tm are held in the core, so every transition from or to them is missing, and the real crystal can absorb light below these onsets.", "The onsets share the error of HSE06's gap. In our tests on six semiconductors with 4f electrons in the core, HSE06's gap was narrower than the measured one, mostly an edge of absorption, by 0.35 eV on average and by up to 0.6.", "The remaining notes are on the crystal's structure and ground state.", "A real form can lie above another if it is made at high pressure or temperature. DFT can also misrank two forms, as r²SCAN puts rutile above anatase, and hcp Co above bcc.", "Tm is calculated as trivalent, with its 4f electrons held in the core, so their moment and levels are left out. Its PAW file is pslibrary's, regenerated with an added f projector that was set by agreement with VASP.", "Tm's empty 4f level may really lie below the conduction band, and narrow the gap."], "caution": "Some of these results are doubtful; see the notes after them.", "values": {"refractive_index_at_long_wavelengths": 2.66, "electronic_permittivity": 7.05, "refractive_index_at_589_nm": 2.93, "refractive_index_at_589_nm_by_polarisation": {"along a": 2.9, "along b": 2.87, "along c": 3.0}, "birefringence_at_long_wavelengths": 0.067, "birefringence_at_589_nm": 0.128, "abbe_number": null, "onset_of_direct_absorption_at_1_per_μm_eV": 2.1, "onset_above_band_gap_eV": 0.7, "onset_of_direct_absorption_at_10_per_μm_eV": 2.89, "direct_absorption_at_589_nm_per_μm": 1.0, "efficiency_of_an_ideal_solar_cell_0.5_μm_thick_by_direct_absorption_percent": 13.8}, "structure": {"cell": {"a": 10.459, "b": 3.796, "c": 10.377}, "sites": [["Tm", "4c", 0.0106, 0.25, 0.1868], ["Tm", "4c", 0.1916, 0.25, 0.5038], ["S", "4c", 0.1185, 0.25, 0.9442], ["S", "4c", 0.2736, 0.25, 0.1937], ["S", "4c", 0.4537, 0.25, 0.8728]], "relaxed_in": "r²SCAN", "starting_structure": "a calculated one from the Materials Project"}, "ground_state": {"method": "r²SCAN", "program": "our DFT code", "energy_above_hull_meV_per_atom": 29, "magnetic_order_without_4f_moments": "none"}, "notes_on_the_results": {"notes": ["Every transition is moved up by 0.44 eV, which makes the least direct gap 1.40 eV, as in HSE06. That is also its band gap.", "The transition across r²SCAN's least direct gap, at Γ, is forbidden or nearly so: its Kane energy 2|p|²/m is under 0.01 eV. The first transition at that point whose mean Kane energy is 1 eV or more lies 1.23 eV higher.", "Direct absorption that is under 1 per μm, but can still matter in a thick piece, begins at the least direct gap of 1.40 eV.", "Some polarisation reaches 1 per μm at 2.06 eV, and at 2.16 eV all of them do, a spread of 0.09 eV. By axis, it is first reached at 2.08 eV along a, 2.16 eV along b and 2.06 eV along c.", "Up to 8 eV, the mean ε₂, smoothed by 0.1 eV, has a peak of 11 at 6.4 eV.", "Light of 589 nm lies above the direct gap, so the index there is the real part of a complex one, which we haven't tested and which can change fast with the wavelength. The mean index rises by 0.1909 from 656 to 486 nm, for an Abbe number of 10.1, which doesn't count, since the crystal absorbs at or near those wavelengths.", "Sunlight (AM1.5G) offers 32.9 mA/cm² above the band gap of 1.40 eV, of which a film 500 nm thick on a mirror, with no reflection at its front, absorbs 13.8. With only the radiative loss of a perfect absorber with that gap, a film's efficiency would be 13.8%.", "The remaining notes are on the crystal's structure and ground state.", "The crystal lies 29 meV per atom above another structure of this formula, a measured one (COD 1537163) in space group Ia-3.", "At its size, the gap in r²SCAN is typically 20 to 40% too narrow, by our tests, and can be under half the real one."]}, "run_times": {"this_property": ["Our DFT code, HSE06 single point with band energies (20 atoms, 63 k-points, bands at 3 k-points): 3.6 min on 32 vCPUs (AMD EPYC).", "Our DFT code, r²SCAN single point with independent-particle optics (20 atoms, 90 k-points, 45-point k-mesh for the optics, 199 bands, k·p interpolation between the k-points): 2.4 min on 4 vCPUs (AMD EPYC).", "Our DFT code, r²SCAN single point with independent-particle optics (20 atoms, 90 k-points, 1 k-point for the optics, 69 empty bands): 40 s on 4 vCPUs (AMD EPYC).", "Together these used 2.1 vCPU-hours."]}}